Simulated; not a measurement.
{"formula": "YNb2Co2", "space_group": "I4/mmm", "property": "plasma frequency and Fermi velocity", "method": {"name": "r²SCAN", "program": "The DFT code and BoltzTraP2 26.3.1", "known_error": "In our tests on 28 metals, its plasma frequencies missed the measured ones by 13% in the median and were mostly too high, most of all in the magnets Fe and FeSn, at 1.7 and 2.6 times the measured."}, "notes": ["BoltzTraP2 interpolated the bands from 210 irreducible k-points. The sums over the Fermi surface are at 300 K, without spin–orbit coupling. The plasma frequency is Drude's, unscreened. All electrons are taken to have one mean free path λ, which isn't calculated. Correlations that make electrons heavier are left out.", "The remaining notes are on the crystal's structure and ground state.", "r²SCAN puts the magnetic metals Cr, Fe and Co too low in energy beside many of their compounds, so one that has been made can seem unstable, most of all where that element is among its competing phases."], "structure": {"cell": {"a": 4.264, "c": 9.778}, "sites": [["Y", "2a", 0, 0, 0], ["Nb", "4d", 0, 0.5, 0.25], ["Co", "4e", 0, 0, 0.3775]], "relaxed_in": "r²SCAN", "starting_structure": "a calculated one from the Alexandria database"}, "values": {"plasma_frequency_eV": 4.62, "rms_fermi_velocity_1e5_m_per_s": 4.72, "resistivity_times_mean_free_path_1e-16_ohm_m2": 11.3, "lowest_plasma_frequency_eV": 4.55, "highest_plasma_frequency_eV": 4.65, "resistivity_times_mean_free_path_along_best_axis_1e-16_ohm_m2": 10.8, "resistivity_times_mean_free_path_along_worst_axis_1e-16_ohm_m2": 12.2}, "ground_state": {"method": "r²SCAN", "program": "dft", "energy_above_hull_meV_per_atom": 96, "magnetic_order": "none"}, "notes_on_the_results": {"notes": ["The plasma frequency is 4.65 eV in the ab plane and 4.55 along c, with a root mean square of 4.62. On their own k-mesh, these sums have 0.65 states per eV and atom at the Fermi level.", "The resistivity times λ is 10.8 × 10⁻¹⁶ Ω m² in the ab plane and 12.2 along c, with a harmonic mean of 11.3."]}, "run_times": {"this_property": ["r²SCAN single point with band energies, 3 runs (5 atoms, 512 k-points): from 11 s (bands at 89 k-points) to 25 s (bands at 320 k-points) on 4 vCPUs (AMD EPYC), summing to 50 s.", "BoltzTraP2, band interpolation and Boltzmann transport, 2 runs (5 atoms, 4 bands): 5 s (89 irreducible k-points) and 5 s (210 irreducible k-points) on 4 vCPUs (AMD EPYC).", "Together these used 4.0 vCPU-minutes."]}}